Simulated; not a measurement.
{"material": "amorphous Ge₄₈Sb₁₄Te₃₈", "family": "selector and phase-change alloys", "design": {"base": "Ge", "second": "Te", "second_percent": 38, "third": "Sb", "third_percent": 14, "fourth": null, "fourth_percent": 0}, "nominal_atomic_percent": {"Ge": 48.0, "Sb": 14.0, "Te": 38.0}, "method": "One cell of this glass, which learned potentials quenched from the melt and DFT then relaxed. One cell's values scatter about the glass's. The melts were cooled under a load, which was chosen to bring six trial glasses near their measured densities. So fast a quench leaves more disorder than a real glass has, and the composition may really crystallise or unmix. The cells were relaxed in r²SCAN+rVV10 at one k-point, without spin, first by VASP and then more tightly by our DFT code, which moved this cell's atoms by up to 0.03 Å. The density, the neighbours, the spectrum and HSE06's levels are our DFT code's, of the cells as it left them. The moduli, the formation energy and any dielectric constant are VASP's, of the cells as VASP had left them. A cell counts as relaxed if no force is over 0.15 eV/Å. A learned potential proposes how the ions follow a strain or a field, and directions in which it slides are pinned. That can leave one cell's modulus a fifth too high. The moduli are Voigt's averages, an upper bound. Neighbours are counted within 0.4 Å of the sum of their covalent radii but not across four-membered rings, and their means are over the atoms. The mean bond length averages each kind of bond's median. The formation energy is from the elements' crystals and molecules, whose runs had their own cutoff and k-meshes, with no correction. The electrons' responses are plain r²SCAN's. The spectrum is our DFT code's, of independent electrons on a 2×2×2 mesh, with the empty bands raised by HSE06's shift. Tauc's line is fitted where α is 100,000 to 400,000 per cm. The index is at 1550 nm, from that spectrum alone. The index leaves out the defects' absorption, below the Tauc gap or under 0.25 eV in r²SCAN. A nearly gapless cell's index can be a fifth from the others'. In plain r²SCAN this cell's gap is 0.37 eV at Γ, but 0.15 eV on the spectrum's mesh, so a gap at Γ overstates its band gap.", "check_against_measurements": {"summary": "Against measurements on chalcogenide films and glasses, this method's mean error, and its root-mean-square error in a change, were: density 3% low and 4% (32 cases, and 1 with no value); Young's modulus 14% low and 20% (32 cases); index 7% high and 11% (18 cases); dielectric constant κ 4% high and 24% (8 cases, and 2 with no value); Tauc gap 22% low and 29% (27 cases). Over amorphous materials of all sorts, they were 1% high and 2% for 50 bond lengths, and 1% high and 13% for 53 coordination numbers. Between like materials the Tauc gap did no better than predicting no change. There were too few cases to judge dielectric constant κ. No formation energy or thermal conductivity was compared. The check didn't have our DFT code's relaxation, spectra and levels, so the errors with those are untested.", "properties": {"density": {"bar": "met", "least_change_taken_as_resolved": "10%"}, "Young's modulus": {"bar": "missed, with an error in a change of 20%, against a bar of 13% and 44% for predicting no change", "least_change_taken_as_resolved": "22%"}, "refractive index": {"bar": "missed, with an error in a change of 11%, against a bar of 3.5% and 22% for predicting no change", "least_change_taken_as_resolved": "13%"}, "mean bond length": {"bar": "missed, with an error in a change of 2.7% among films, against a bar of 2% and 22% for predicting no change", "least_change_taken_as_resolved": "4%"}, "mean coordination number": {"bar": "missed, with an error in a change of 13% (15% among films), against a bar of 10% and 69% for predicting no change", "least_change_taken_as_resolved": "17%"}}, "failed": {"Tauc gap, between like materials": "an error in a change of 29%, against a bar of 9% and 24% for predicting no change"}}, "atoms_in_the_cell": {"Ge": 48, "Sb": 14, "Te": 38}, "density_g_per_cm3": 5.556, "youngs_modulus_gpa": null, "mean_coordination": 3.16, "mean_bond_length_angstrom": 2.646, "formation_energy_ev_per_atom": 0.096, "refractive_index": null, "tauc_gap_ev": 0.262, "bulk_modulus_gpa": null, "shear_modulus_gpa": null, "hse06_gap_between_levels_at_gamma_ev": 0.509, "failures": ["It gave no response to a field. As VASP had left it, its gap in r²SCAN is under 0.25 eV on the spectrum's finer mesh, which is too narrow for a finite field, and its response is left out."], "structure_from_the_learned_potential": {"cubic_cell_side_angstrom": 14.424, "positions_angstrom": {"Ge": [[11.909, 10.537, 11.416], [6.738, 13.253, 5.596], [6.03, 7.485, 6.767], [5.86, 3.749, 11.607], [5.942, 4.484, 13.99], [6.214, 9.344, 2.686], [5.932, 2.598, 1.264], [0.823, 12.4, 11.867], [5.832, 5.411, 5.491], [0.995, 4.066, 12.138], [4.708, 8.493, 13.949], [0.122, 7.741, 9.799], [7.136, 7.116, 2.169], [13.356, 14.039, 8.88], [6.162, 9.418, 5.219], [14.408, 13.435, 0.138], [11.673, 9.318, 7.717], [13.958, 5.052, 1.844], [8.297, 11.213, 8.232], [7.854, 11.083, 5.809], [6.811, 2.331, 3.663], [9.794, 13.206, 8.33], [8.736, 1.445, 11.437], [13.277, 9.761, 9.546], [12.351, 10.688, 13.902], [14.027, 3.944, 10.039], [0.781, 7.865, 5.314], [3.972, 3.908, 6.112], [10.675, 4.516, 12.616], [14.073, 7.827, 13.873], [12.836, 7.754, 4.357], [6.009, 13.828, 7.915], [12.175, 11.029, 6.051], [1.008, 4.582, 8.145], [9.075, 1.137, 8.952], [12.481, 2.025, 9.53], [9.468, 9.175, 8.8], [3.199, 1.277, 9.514], [9.336, 10.1, 4.027], [2.677, 5.847, 11.891], [1.412, 7.929, 11.873], [11.817, 13.32, 6.91], [1.304, 7.047, 7.701], [7.128, 13.418, 2.382], [2.299, 9.303, 3.796], [3.422, 9.38, 12.058], [3.186, 3.54, 8.439], [0.425, 10.801, 2.936]], "Sb": [[12.935, 14.301, 4.689], [7.197, 9.334, 13.024], [3.489, 13.887, 1.054], [0.101, 2.579, 2.766], [3.339, 2.232, 1.813], [4.457, 5.337, 9.924], [6.091, 11.716, 9.662], [8.074, 6.05, 14.243], [8.514, 0.322, 4.241], [3.749, 5.935, 14.343], [3.763, 8.254, 8.087], [2.22, 1.918, 13.351], [14.083, 3.853, 5.979], [11.991, 10.232, 3.48]], "Te": [[12.561, 6.083, 10.291], [8.302, 4.027, 10.783], [4.906, 6.002, 3.127], [11.732, 5.855, 2.912], [0.948, 0.574, 10.83], [11.902, 6.97, 6.678], [0.983, 7.23, 1.697], [13.4, 5.041, 13.67], [1.128, 13.423, 2.697], [4.888, 12.836, 3.652], [8.154, 10.983, 1.735], [3.409, 13.786, 7.786], [4.988, 1.226, 11.499], [6.706, 0.317, 0.139], [8.113, 6.98, 8.279], [3.964, 9.984, 1.545], [14.008, 1.709, 0.118], [3.45, 12.014, 12.182], [3.779, 10.358, 5.974], [9.615, 3.844, 0.617], [6.777, 1.87, 7.93], [8.812, 7.467, 4.172], [0.73, 11.475, 9.22], [11.756, 2.063, 3.412], [0.533, 10.472, 0.003], [11.338, 8.551, 0.485], [11.761, 12.983, 0.476], [10.707, 2.84, 7.794], [8.051, 4.168, 5.017], [2.001, 4.969, 4.653], [11.348, 1.932, 11.982], [5.662, 8.547, 10.779], [0.424, 1.164, 6.392], [7.477, 12.09, 12.088], [10.009, 8.762, 11.323], [0.365, 10.678, 5.961], [11.261, 12.987, 10.63], [4.435, 1.724, 4.778]]}}, "structure_relaxed_by_dft": {"cubic_cell_side_angstrom": 14.424, "positions_angstrom": {"Ge": [[11.73, 10.547, 11.473], [6.862, 13.144, 5.549], [5.962, 7.478, 6.857], [5.863, 3.766, 11.581], [5.913, 4.5, 13.971], [6.148, 9.446, 2.706], [5.916, 2.61, 1.228], [0.875, 12.315, 11.73], [5.72, 5.454, 5.493], [0.976, 3.949, 12.214], [4.735, 8.48, 13.915], [0.061, 7.76, 9.909], [7.077, 7.212, 2.142], [13.495, 0.156, 8.675], [6.229, 9.386, 5.301], [14.302, 13.325, 0.573], [11.737, 9.321, 7.751], [14.055, 5.056, 1.787], [8.373, 11.164, 8.221], [8.015, 10.998, 5.778], [6.72, 2.307, 3.679], [9.861, 13.163, 8.494], [8.725, 1.485, 11.457], [13.243, 9.787, 9.666], [12.249, 10.768, 13.927], [14.065, 4.058, 10.106], [0.891, 7.87, 5.306], [3.862, 3.908, 6.05], [10.67, 4.534, 12.656], [14.088, 7.894, 13.627], [12.97, 7.743, 4.366], [6.029, 13.735, 7.855], [12.061, 11.041, 6.012], [1.007, 4.716, 8.198], [9.075, 1.105, 8.983], [12.457, 2.273, 9.517], [9.506, 9.08, 8.743], [3.167, 1.326, 9.358], [9.517, 10.09, 3.941], [2.669, 5.728, 11.904], [1.542, 7.878, 11.857], [11.887, 13.238, 7.097], [1.216, 7.175, 7.757], [7.048, 13.414, 2.334], [2.656, 9.129, 3.83], [3.596, 9.297, 11.875], [3.161, 3.616, 8.396], [0.697, 10.666, 3.104]], "Sb": [[12.746, 14.232, 4.75], [7.261, 9.371, 13.049], [3.361, 13.909, 1.095], [0.205, 2.498, 2.739], [3.276, 2.342, 1.673], [4.45, 5.357, 9.943], [6.083, 11.575, 9.559], [8.031, 6.087, 14.243], [8.508, 0.326, 4.147], [3.723, 5.931, 14.351], [3.7, 8.36, 8.211], [2.208, 1.741, 13.412], [13.919, 3.939, 6.161], [12.178, 10.132, 3.237]], "Te": [[12.476, 6.099, 10.334], [8.302, 4.053, 10.759], [4.884, 6.059, 3.097], [11.855, 5.802, 2.996], [0.959, 0.597, 10.614], [11.963, 6.959, 6.682], [0.923, 7.342, 1.57], [13.375, 5.032, 13.676], [1.19, 13.372, 3.007], [4.871, 12.877, 3.746], [8.127, 11.022, 1.74], [3.407, 13.735, 7.742], [4.904, 1.298, 11.415], [6.462, 0.292, 0.073], [8.244, 6.876, 8.036], [4.037, 10.183, 1.347], [13.979, 1.537, 0.199], [3.532, 11.937, 12.064], [3.847, 10.372, 6.116], [9.577, 3.905, 0.671], [6.82, 1.776, 7.859], [8.77, 7.491, 4.119], [0.865, 11.28, 9.24], [11.833, 2.17, 3.56], [0.471, 10.486, 13.885], [11.379, 8.665, 0.769], [11.605, 12.998, 0.694], [10.625, 2.943, 7.814], [7.925, 4.165, 5.063], [1.751, 4.901, 4.668], [11.353, 1.953, 11.945], [5.975, 8.389, 10.771], [0.367, 1.171, 6.442], [7.379, 12.082, 12.02], [9.937, 8.63, 11.29], [0.319, 10.697, 5.827], [11.09, 13.012, 10.861], [4.389, 1.678, 4.848]]}}, "structure_as_vasp_had_left_it": {"cubic_cell_side_angstrom": 14.442, "positions_angstrom": {"Ge": [[11.749, 10.57, 11.482], [6.856, 13.153, 5.558], [5.969, 7.468, 6.873], [5.874, 3.772, 11.6], [5.922, 4.498, 13.994], [6.134, 9.45, 2.715], [5.923, 2.606, 1.236], [0.889, 12.336, 11.729], [5.724, 5.444, 5.502], [0.98, 3.967, 12.232], [4.758, 8.49, 13.922], [0.066, 7.769, 9.932], [7.073, 7.217, 2.143], [13.513, 0.128, 8.691], [6.234, 9.381, 5.316], [14.296, 13.358, 0.556], [11.755, 9.331, 7.76], [14.071, 5.071, 1.787], [8.378, 11.175, 8.23], [8.015, 11.005, 5.783], [6.732, 2.295, 3.688], [9.868, 13.178, 8.494], [8.737, 1.482, 11.471], [13.265, 9.8, 9.676], [12.261, 10.796, 13.94], [14.085, 4.055, 10.119], [0.892, 7.89, 5.321], [3.864, 3.895, 6.056], [10.68, 4.547, 12.665], [14.108, 7.919, 13.676], [12.988, 7.763, 4.37], [6.037, 13.749, 7.872], [12.077, 11.054, 6.018], [1.013, 4.72, 8.212], [9.087, 1.105, 8.993], [12.479, 2.26, 9.525], [9.518, 9.089, 8.75], [3.169, 1.333, 9.381], [9.52, 10.102, 3.941], [2.676, 5.748, 11.919], [1.547, 7.905, 11.888], [11.89, 13.26, 7.086], [1.218, 7.183, 7.775], [7.052, 13.424, 2.343], [2.662, 9.152, 3.858], [3.616, 9.308, 11.876], [3.171, 3.621, 8.41], [0.698, 10.682, 3.104]], "Sb": [[12.753, 14.259, 4.739], [7.292, 9.385, 13.059], [3.365, 13.919, 1.086], [0.215, 2.511, 2.743], [3.277, 2.338, 1.683], [4.466, 5.371, 9.954], [6.086, 11.585, 9.582], [8.041, 6.095, 14.26], [8.525, 0.308, 4.162], [3.732, 5.941, 14.374], [3.711, 8.355, 8.24], [2.209, 1.751, 13.427], [13.935, 3.939, 6.174], [12.188, 10.163, 3.257]], "Te": [[12.494, 6.103, 10.341], [8.312, 4.056, 10.765], [4.88, 6.059, 3.105], [11.862, 5.83, 2.985], [0.96, 0.605, 10.641], [11.982, 6.966, 6.687], [0.941, 7.351, 1.589], [13.391, 5.059, 13.689], [1.174, 13.393, 2.994], [4.863, 12.887, 3.743], [8.12, 11.023, 1.738], [3.407, 13.752, 7.77], [4.91, 1.3, 11.44], [6.459, 0.282, 0.075], [8.267, 6.875, 8.036], [4.029, 10.182, 1.341], [13.988, 1.561, 0.196], [3.55, 11.953, 12.071], [3.86, 10.384, 6.151], [9.595, 3.913, 0.674], [6.828, 1.777, 7.867], [8.768, 7.5, 4.124], [0.869, 11.298, 9.235], [11.851, 2.2, 3.576], [0.473, 10.526, 13.902], [11.412, 8.683, 0.764], [11.599, 13.026, 0.684], [10.644, 2.943, 7.821], [7.938, 4.162, 5.069], [1.75, 4.9, 4.675], [11.37, 1.958, 11.959], [6.009, 8.401, 10.773], [0.367, 1.166, 6.451], [7.406, 12.104, 12.032], [9.96, 8.64, 11.302], [0.325, 10.724, 5.837], [11.118, 13.038, 10.86], [4.392, 1.659, 4.856]]}}, "electronic_dielectric_constant": null, "notes_on_the_results": {"why_null": "Values of refractive_index that aren't known to be sound are left out. Values of youngs_modulus_gpa, bulk_modulus_gpa and shear_modulus_gpa that aren't known to be sound are left out."}, "run_times": ["melt and quench on a learned NEP in LAMMPS, and an anneal on PET-MAD-S 1.6, 6 runs (100 atoms): 1,062 to 1,123 s each on 4 vCPUs (AMD EPYC).", "r²SCAN+rVV10 relaxation in our DFT code, 6 runs (100 atoms): 51 to 134 s each on 8 vCPUs (AMD EPYC).", "r²SCAN optical spectrum and HSE06 levels in our DFT code, 6 runs (100 atoms): 106 to 222 s each on 16 vCPUs (AMD EPYC, Intel Xeon)."]}